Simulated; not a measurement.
{"formula": "YBi2O4Cl", "space_group": "P4/mmm", "property": "Seebeck coefficient against doping and temperature", "of": {"carriers": "electrons"}, "method": {"name": "Boltzmann equation at a constant relaxation time, on HSE06's bands with spin–orbit coupling, as our own script fitted them to its levels and r²SCAN's", "program": "The DFT code and BoltzTraP2 26.3.1", "known_error": "In our only tests with gaps over 1 eV in r²SCAN, on three oxides and TiCoSb, whose gaps reach 2.2 eV, it fell short of all 14 measured coefficients, typically by a third. Our checks add no k-points between the lines that a note describes, so a value can occasionally be off by several times what they show, above all where many bands cross near an edge, as in a supercell."}, "notes": ["Each mass is that of one parabolic band with as many electrons and the same conductivity or Seebeck coefficient.", "The values without an axis are for grains of all orientations side by side.", "While one sign of carrier conducts, the coefficient depends on how the relaxation time changes with energy, and not on its length. The second set of values has scattering in proportion to the density of states, which in doped crystals missed measurements by more, nearly always falling short, and sometimes had the wrong sign.", "The highest power factor is sought among the dopings of 10¹⁷ to 10²¹ per cm³ that give the coefficient the carriers' own sign, and leave the Fermi level within 0.5 eV of the gap.", "Doping only moves the Fermi level in the static crystal's bands, which is crude at 10²¹ per cm³. Phonon drag and polarons are left out, and whether the crystal can be so doped or so heated isn't calculated.", "The remaining notes are on the crystal's structure and ground state.", "The gap in r²SCAN is typically 20 to 30% too narrow, by our tests.", "With spin–orbit coupling a gap in r²SCAN is usually too narrow, so it needn't be nearer the real one than the gap without."], "caution": "Some of these results are doubtful; see the notes after them.", "structure": {"cell": {"a": 3.86, "c": 8.981}, "sites": [["Y", "1a", 0, 0, 0], ["Bi", "2h", 0.5, 0.5, 0.2773], ["O", "4i", 0, 0.5, 0.1538], ["Cl", "1b", 0, 0, 0.5]], "relaxed_in": "r²SCAN", "starting_structure": "a measured one from the Crystallography Open Database"}, "values": {"net_doping_per_cm3": [1e+18, 1e+19, 1e+20, 1e+21], "seebeck_coefficient_microvolt_per_K": {"300 K": [-348, -164, -47, null], "600 K": [-439, -246, -90, null], "900 K": [-494, -298, -126, null]}, "seebeck_coefficient_with_scattering_by_density_of_states_microvolt_per_K": {"300 K": [-302, -124, -25, null], "600 K": [-388, -198, -52, null], "900 K": [-439, -245, -78, null]}, "seebeck_coefficient_by_axis_microvolt_per_K": {"a": {"300 K": [-348, -164, -48, null], "600 K": [-440, -248, -92, null], "900 K": [-496, -301, -130, null]}, "c": {"300 K": [-346, -162, -43, null], "600 K": [-434, -241, -81, null], "900 K": [-483, -287, -109, null]}}, "conductivity_over_relaxation_time_1e18_per_ohm_m_s": {"300 K": [0.088, 0.87, 7.9, null], "600 K": [0.084, 0.84, 7.7, null], "900 K": [0.081, 0.8, 7.4, null]}, "conductivity_over_relaxation_time_by_axis_1e18_per_ohm_m_s": {"a": {"300 K": [0.1, 1.0, 9.4, null], "600 K": [0.1, 0.99, 9.2, null], "900 K": [0.096, 0.95, 9.0, null]}, "c": {"300 K": [0.058, 0.57, 4.8, null], "600 K": [0.054, 0.53, 4.6, null], "900 K": [0.05, 0.49, 4.3, null]}}, "fermi_level_above_the_conduction_band_bottom_eV": {"300 K": [-0.04, 0.04, 0.23, null], "600 K": [-0.13, 0.0, 0.21, null], "900 K": [-0.25, -0.06, 0.19, null]}, "conductivity_mass_in_electron_masses": {"300 K": [0.32, 0.32, 0.36, null], "600 K": [0.33, 0.34, 0.37, null], "900 K": [0.35, 0.35, 0.38, null]}, "seebeck_mass_in_electron_masses": {"300 K": [0.32, 0.32, 0.34, null], "600 K": [0.33, 0.33, 0.34, null], "900 K": [0.33, 0.34, 0.35, null]}, "highest_power_factor_over_relaxation_time_1e10_W_per_m_K2_s": {"300 K": 2.4, "600 K": 6.7, "900 K": 12}, "doping_at_that_power_factor_per_cm3": {"300 K": 2e+19, "600 K": 5e+19, "900 K": 8e+19}, "seebeck_coefficient_at_that_power_factor_microvolt_per_K": {"300 K": -130, "600 K": -134, "900 K": -138}, "gap_of_these_bands_eV": 2.2}, "ground_state": {"method": "r²SCAN", "program": "dft", "energy_above_hull_meV_per_atom": 0, "magnetic_order": "none"}, "notes_on_the_results": {"notes": ["The bands are r²SCAN's, corrected by a fit to HSE06's own levels at 42 k-points. Near the edges the fit misses a point that is left out of it by about 4 meV, on average.", "The bands have a gap of 2.20 eV, against a gap of 1.68 eV in r²SCAN with spin–orbit coupling.", "Within 0.3 eV of their bottom, the conduction bands have minima at Γ (one valley).", "The sums count the calculated bands' states within 1.2 eV of the band edges, with BoltzTraP2's limit on the Fermi function's argument (fd._FD_XMAX) set to 60. For the second set, our script finds the mean squared velocity at each energy in bins of 0.005 meV, on up to eight randomly shifted k-meshes.", "BoltzTraP2 interpolated the bands from 444 k-points that symmetry leaves distinct, and misses further points near the edges by about 1 meV. The crystal's lattice planes lie up to 9.0 Å apart, so each k-point near a band edge was put on a line of 12 across the zone, at right angles to those planes. As a check, the sums were repeated with lines of half as many, and with a Fourier series that is smoother from one line to the next, each time with other random shifts. That changes the given tables of Seebeck coefficients and conductivities by 1% or less, with a coefficient's size taken as at least 86 μV/K and at most 500.", "A null Seebeck coefficient at one doping is where the Fermi level would lie over 0.5 eV beyond the gap, which wasn't calculated."]}, "run_times": {"this_property": ["r²SCAN+SOC single point with band energies, 3 runs (8 atoms, 72 k-points): from 9 s (bands at 40 k-points) to 15 s (bands at 141 k-points) on 16 vCPUs (AMD EPYC), summing to 33 s.", "r²SCAN+SOC single point with band energies, 3 runs (8 atoms, 72 k-points): from 11 s (bands at 4 k-points) to 15 s (bands at 12 k-points) on 4 vCPUs (AMD EPYC), summing to 39 s.", "Gaussian-process model of a hybrid's correction to the bands, 3 runs: 1 to 2 s each on 4 vCPUs (AMD EPYC), summing to 4 s.", "HSE06+SOC single point with band energies, 2 runs (8 atoms, 75 k-points, light settings): 32 s (bands at 12 k-points) and 38 s (bands at 18 k-points) on 16 vCPUs (AMD EPYC).", "r²SCAN+SOC single point with band energies, 2 runs (8 atoms, 72 k-points): 28 s (bands at 132 k-points) and 31 s (bands at 131 k-points) on 16 vCPUs (Intel Xeon).", "BoltzTraP2, band interpolation and Boltzmann transport, 3 runs (8 atoms, 5 bands): from 6 s (306 irreducible k-points) to 8 s (444 irreducible k-points) on 4 vCPUs (AMD EPYC), summing to 22 s.", "BoltzTraP2, band interpolation and search for valleys (8 atoms, 5 bands, 187 irreducible k-points): 2 s on 4 vCPUs (AMD EPYC).", "Together these used 48 vCPU-minutes."]}}